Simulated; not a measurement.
{"step": "Si• + H₂ → Si–H + H", "site": "a dangling bond on Si, backed by two Ge and one Si", "place": "0.6 Å into the Si₀.₇₅Ge₀.₂₅ from interface 4, the lower (001) face of Si₀.₇₅Ge₀.₂₅ under SiO₂", "stack": "HfO₂/SiO₂ on Si₀.₇₅Ge₀.₂₅(001)", "series": ["a molecule that passivates one dangling bond and frees an H atom (at H116, a dangling bond on Si, backed by two Ge and one Si) in a stack of HfO₂/SiO₂ on Si₀.₇₅Ge₀.₂₅(001), by the molecule", "the step X• + H₂ → X–H + H (X is the site's own atom), at the dangling bonds in a stack of HfO₂/SiO₂ on Si₀.₇₅Ge₀.₂₅(001)", "X• + H₂ → X–H + H (X is the site's own atom), at the dangling bond that H116 leaves in a stack of HfO₂/SiO₂ on Si(001), and in stacks of the same bonding, by the channel's share of Ge"], "model": "The clean cell has 289 atoms and is 10.9 × 10.9 Å in the plane. It repeats 16 Å of Si₀.₇₅Ge₀.₂₅, 6 Å of amorphous SiO₂, 10 Å of amorphous HfO₂ and 6 Å of amorphous SiO₂, with no vacuum. The cell is a periodic stack of 16 Å of Si₀.₇₅Ge₀.₂₅(001), at Si's r²SCAN lattice in the plane, and 10 Å of amorphous HfO₂, of about 9.5 g/cm³, with 6 Å of amorphous SiO₂ between them on each side. The alloy is ordered, and its outermost plane on each face is all Si. The channel's two faces have 24 Si–O and 4 Si–H bonds, and 2 Si–Si between their own atoms. The film has just enough oxygen to close every shell. The learned potentials NEP89 and PET-MAD melted the film and cooled it over about 160 ps, with restraints that kept the faces' chosen bonds, the layers and a small dipole, and kept it from crystallising. It was chosen from several such quenches for a clean gap and a weak field in the channel, in r²SCAN, as HfO₂/SiO₂ on Si(001), whose elements were then changed. r²SCAN made and undid 12 defects in it, to let it settle, and relaxed its atoms and its period. A real interface has many local structures, and this is only one model.", "method": "Plane-wave PAW DFT in our DFT code, with waves that fade out about a cutoff of 510 eV and end at 561, the one k-point (¼, ¼, ¼) and 0.01 eV of Gaussian smearing. A model of springs sketched routes for this step, with its possible partners and the sides from which they meet. A learned potential followed those, and proposed 2 routes. The meta-GGA r²SCAN took a single point at each one's top, and relaxed the ends of each, with all atoms free in a fixed lattice. It ran a climbing-image nudged elastic band of five inner images on 2 of them, and the one with about the lowest top is given, with a preference for the named bonds and for low ends. The screened hybrid HSE06 then relaxed that route's ends and band again. The values in the double range-separated hybrid HISS and the long-range corrected hybrid LC-ωPBE are single points on HSE06's structures. The values in r²SCAN+rVV10 and the GGA RPBE are single points on r²SCAN's structures. The periodic images of each stage's fitted dipole are removed by this study's own model of layered dielectrics. Every functional's start, top and end were solved with a search for lower electronic states. This is one step at one site of one model, and another mechanism can be lower. The energies have no vibrations, tunnelling or temperature.", "known_errors": "Against 10 measured activation energies of H₂'s reaction with dangling bonds and of the H's loss, with zero-point terms, HSE06 was 0.35 eV off on average (16% of their size). That missed our marks, but beat predicting no change between like cases. The others' mean misses were: HISS 0.36 eV (17%), r²SCAN 0.39 eV (18%). At the Si and Ge of a channel, its barriers counted from H₂ in the gas were on average 0.33 eV too low (21%), and its energies to free an H atom 0.48 eV too high (18%). Some of the measured barriers count from H₂ dissolved in the oxide, which could move that first error by 0.1 eV (6%) either way. Those are all in Si, SiGe, SiC or SiO₂, and no other material's, passivant's or step's energy was checked. In 162 cases drawn at random, a wider search from another seed found a top over 0.1 eV lower in r²SCAN for 11, by up to 1.05 eV (65% of its barrier). In 124 cases, VASP's r²SCAN barrier on the same structures differed by 0.01 eV on average (0.9%). A site alone was relaxed once from the clean stack's structure, with no search for lower forms. ", "notes": ["In HSE06 and r²SCAN the H that is given off ends bonded to Ge16, and not as a free atom.", "In HSE06 and r²SCAN the program warned that an end may lie above its minimum, which would make the barrier from it too low.", "In HSE06 the path passes a well of at least 0.55 eV, so it is more than one step, and only one of its tops was climbed.", "In HSE06 the path dips at least 0.55 eV under its end on that side of the top, so the barrier from that dip is higher.", "In r²SCAN the path dips at least 0.13 eV under its end on that side of the top, so the barrier from that dip is higher."], "conventions": "The reaction energy is the end's less the start's. Each is this route's own local minimum, with the reactants or the products side by side, and their lowest form can lie well under it. Atoms keep their numbers in the clean stack, but for added ones and the site's own H, which follow those, and z runs across the layers. Each near atom is given in one periodic image, so a bond may cross the cell's edge. An IAO charge is an atom's charge in our DFT code's intrinsic atomic orbitals.", "bonds_in_HSE06": {"broken": ["H290–H291"], "formed": ["Si6–H290", "Ge16–H291"]}, "barrier_eV": {"HSE06": 1.03, "HISS": 1.06, "LC-ωPBE": 1.03, "r²SCAN": 0.99, "r²SCAN+rVV10": 0.98, "RPBE": 1.08}, "reverse_barrier_eV": {"HSE06": 0.43, "HISS": 0.39, "LC-ωPBE": 0.31, "r²SCAN": 0.42, "r²SCAN+rVV10": 0.4, "RPBE": 0.51}, "reaction_energy_eV": {"HSE06": 0.6, "HISS": 0.67, "LC-ωPBE": 0.72, "r²SCAN": 0.57, "r²SCAN+rVV10": 0.57, "RPBE": 0.57}, "eV over the neutral dangling bond alone and H₂ in the gas": {"start": {"HSE06": 0.33, "HISS": 0.29, "LC-ωPBE": 0.3, "r²SCAN": 0.29, "r²SCAN+rVV10": 0.19, "RPBE": 0.62}, "top": {"HSE06": 1.36, "HISS": 1.34, "LC-ωPBE": 1.33, "r²SCAN": 1.27, "r²SCAN+rVV10": 1.16, "RPBE": 1.7}, "end": {"HSE06": 0.93, "HISS": 0.96, "LC-ωPBE": 1.02, "r²SCAN": 0.86, "r²SCAN+rVV10": 0.76, "RPBE": 1.19}}, "eV over the neutral passivated site alone and a free H atom": {"start": {"HSE06": -0.88, "HISS": -0.84, "LC-ωPBE": -0.76, "r²SCAN": -1.04, "r²SCAN+rVV10": -1.1, "RPBE": -0.87}, "top": {"HSE06": 0.14, "HISS": 0.22, "LC-ωPBE": 0.26, "r²SCAN": -0.05, "r²SCAN+rVV10": -0.13, "RPBE": 0.21}, "end": {"HSE06": -0.28, "HISS": -0.17, "LC-ωPBE": -0.05, "r²SCAN": -0.47, "r²SCAN+rVV10": -0.53, "RPBE": -0.31}}, "reaction_energy_between_the_separated_parts_eV": {"HSE06": 1.21, "HISS": 1.13, "LC-ωPBE": 1.06, "r²SCAN": 1.32, "r²SCAN+rVV10": 1.29, "RPBE": 1.49}, "agreement_of_the_functionals": {"spread_of_the_barrier": "0.10 eV, or 10% of HSE06's barrier", "all_give_the_reaction_energy_one_sign": true}, "paths": {"HSE06": {"distance_along_it_angstrom": [0.0, 0.91, 2.05, 3.28, 4.41, 5.24, 6.15], "uncorrected_energy_eV": [0.0, 0.03, 0.03, 1.02, 0.04, 0.58, 0.6], "lengths_angstrom": {"Si6–H290": [2.53, 2.76, 2.27, 1.52, 1.47, 1.47, 1.47], "Ge16–H291": [3.27, 2.72, 3.51, 2.92, 2.81, 2.23, 1.68], "H290–H291": [0.75, 0.74, 0.75, 1.32, 2.32, 2.14, 2.41]}}, "r²SCAN": {"distance_along_it_angstrom": [0.0, 0.8, 1.6, 2.38, 3.24, 3.74, 4.64], "uncorrected_energy_eV": [0.0, 0.03, 0.1, 0.99, 0.44, 0.57, 0.57], "lengths_angstrom": {"Si6–H290": [2.52, 2.35, 2.13, 1.52, 1.47, 1.47, 1.47], "Ge16–H291": [3.28, 3.34, 3.3, 2.95, 2.62, 2.2, 1.67], "H290–H291": [0.74, 0.75, 0.75, 1.35, 2.01, 2.11, 2.44]}}}, "hydrogen's_vibrations_in_r²SCAN": {"moving_atoms_with_all_others_held": ["H290", "H291"], "harmonic_modes_per_cm": {"start": [182, 234, 313, 365, 612, 4335], "top": ["981i", 160, 329, 471, 626, 1983], "end": [372, 543, 587, 660, 1327, 2275], "H₂ in the gas": [4437]}, "zero_point_energy_to_add_eV": {"barrier": {"H": -0.153, "D": -0.108}, "top_over_H₂_in_the_gas": {"H": -0.05, "D": -0.04}, "reverse_barrier": {"H": -0.136, "D": -0.096}, "reaction_energy": {"H": -0.017, "D": -0.012}}}, "rates": {"about": "Estimates as (kT/h) exp(−barrier/kT), with any zero-point term above, and with no entropy or tunnelling. They are for atoms that already lie as at that end, so the supply of a reactant isn't in them. A barrier under 0.15 eV has none, nor has a path with no top between its ends, or an end that is held or that lies over a dip. The isotope ratio is from the harmonic partition functions of the modes above. An error of 0.1 eV is a factor of 18 at 125 °C, and of 6 at 400 °C.", "forward at 125 °C": {"log10_per_second": {"HSE06": 1.8, "HISS": 1.4, "LC-ωPBE": 1.8, "r²SCAN": 2.3, "r²SCAN+rVV10": 2.5, "RPBE": 1.2}, "spread_in_decades": 1.3, "rate_over_that_with_D_for_every_moving_H": 4.8}, "forward at 400 °C": {"log10_per_second": {"HSE06": 6.6, "HISS": 6.4, "LC-ωPBE": 6.6, "r²SCAN": 6.9, "r²SCAN+rVV10": 7.0, "RPBE": 6.2}, "spread_in_decades": 0.8, "rate_over_that_with_D_for_every_moving_H": 2.8}}, "electrons_in_HSE06": {"gap of Si₀.₇₅Ge₀.₂₅, eV": 0.91, "start": {"iao_charges": {"H290": -0.04, "H291": 0.04, "Si6": -0.01}, "hirshfeld_spins": {"Si6": 0.54}, "localised orbitals over the valence edge of Si₀.₇₅Ge₀.₂₅": [{"eV": -0.55, "spin": "up", "filling": 1.0, "largest_shares": {"Si6": 0.32}}, {"eV": 0.98, "spin": "down", "filling": 0.0, "largest_shares": {"Si6": 0.35, "Si5": 0.07}}]}, "top": {"iao_charges": {"H290": -0.03, "H291": -0.03, "Si6": 0.1}, "hirshfeld_spins": {"H291": 0.46, "Si6": 0.15, "Si5": 0.08}, "localised orbitals over the valence edge of Si₀.₇₅Ge₀.₂₅": [{"eV": -0.74, "spin": "up", "filling": 1.0, "largest_shares": {"H291": 0.17, "Si5": 0.07, "Si6": 0.06, "H290": 0.05}}, {"eV": 1.33, "spin": "down", "filling": 0.0, "largest_shares": {"H291": 0.12, "Si6": 0.05, "Si5": 0.05, "H290": 0.03}}]}, "end": {"iao_charges": {"H290": -0.09, "H291": -0.06, "Si6": 0.15}, "hirshfeld_spins": {"Si21": 0.19, "H291": 0.19, "Si6": 0.14, "Ge16": 0.09}, "localised orbitals over the valence edge of Si₀.₇₅Ge₀.₂₅": [{"eV": -0.1, "spin": "up", "filling": 1.0, "largest_shares": {"Si21": 0.16, "H291": 0.14, "Si6": 0.1, "Ge16": 0.07}}, {"eV": 0.86, "spin": "down", "filling": 0.0, "largest_shares": {"H291": 0.16, "Si21": 0.15, "Si6": 0.11, "Ge16": 0.06}}]}}, "ends_in_HSE06": {"start": [{"atom": "H290", "bonds_angstrom": {"H291": 0.746}}, {"atom": "H291", "bonds_angstrom": {"H290": 0.746}}, {"atom": "Si6", "bonds_angstrom": {"Ge9": 2.366, "Ge16": 2.366, "Si5": 2.374}, "bond_angles_degrees": [103.8, 107.8, 111.2]}], "end": [{"atom": "H290", "bonds_angstrom": {"Si6": 1.47}}, {"atom": "H291", "bonds_angstrom": {"Ge16": 1.677}}, {"atom": "Si6", "bonds_angstrom": {"H290": 1.47, "Ge9": 2.359, "Si5": 2.375, "Ge16": 2.409}, "bond_angles_degrees": [101.7, 105.7, 108.7, 109.2, 115.3, 115.4]}]}, "near_atoms_in_HSE06_angstrom": {"start": {"H291": [-0.18, 0.91, -0.6], "H290": [-0.26, 0.52, 0.03], "Si6": [-1.47, -1.62, 0.63], "O113": [2.25, 1.19, -1.0], "Ge16": [-2.24, 0.25, 1.86], "Ge9": [0.42, -2.35, 1.85], "Si3": [2.41, 1.98, 0.41], "O180": [0.32, 2.28, -2.19], "O213": [-1.95, 0.15, -2.52], "O276": [-0.06, -1.84, -2.69], "Si11": [0.63, 3.02, 1.63], "Si203": [1.83, 1.75, -2.46], "Si24": [-0.71, 1.66, 3.07], "Si131": [-1.58, -1.31, -3.08], "O108": [-2.19, 3.02, 0.28], "O111": [1.22, -3.55, -0.99], "Si7": [-3.32, 1.88, 0.54], "Si243": [1.28, -2.79, -2.42], "O117": [-3.74, 1.3, -0.92], "Si257": [-3.08, 1.33, -2.4], "Si154": [-0.79, 3.41, -2.52], "O161": [-2.77, -2.26, -2.58], "O177": [-2.27, 2.71, -2.63], "Si5": [-3.06, -3.37, 0.65], "Si21": [-3.62, -1.04, 3.27], "O115": [-3.49, -4.0, -0.81]}, "top, those over 0.1 Å from the start": {"H291": [0.0, 0.0, 0.0], "H290": [-0.74, -0.91, -0.6], "Si6": [-1.37, -1.52, 0.64]}, "end, those over 0.1 Å from the start": {"H291": [-0.78, 0.69, 0.64], "H290": [-0.93, -1.28, -0.72], "Ge16": [-2.03, 0.37, 1.71], "O276": [-0.06, -1.85, -2.81], "Si24": [-0.7, 1.74, 3.16], "O108": [-2.29, 3.14, 0.24], "Si21": [-3.54, -1.0, 3.21]}}, "other_routes_in_r²SCAN": ["It came to the given one's energies again."], "run_times": ["r²SCAN relaxation in our DFT code (289 atoms): 197 s on 16 vCPUs (AMD EPYC).", "r²SCAN single point with a search for lower states in our DFT code, 5 runs (288 to 290 atoms): 210 to 302 s each on 32 vCPUs (AMD EPYC, Intel Xeon).", "sketches of the reaction's routes from a model of springs: 4 s on 2 vCPUs (AMD EPYC).", "searches for saddles and their ends with a learned potential, and not DFT (290 atoms): 60 s on one shared H100.", "r²SCAN single point in our DFT code, 2 runs (290 atoms): 99 to 107 s each on 32 vCPUs (AMD EPYC, Intel Xeon).", "r²SCAN relaxation of a reaction's end in our DFT code, 7 runs (288 to 290 atoms): 132 to 277 s each on 32 vCPUs (AMD EPYC, Intel Xeon).", "r²SCAN elastic band in our DFT code, 2 runs (290 atoms): 2,396 to 4,838 s each on 32 vCPUs (AMD EPYC, Intel Xeon).", "HSE06 relaxation in our DFT code (289 atoms): 642 s on 32 vCPUs (AMD EPYC).", "HSE06 single point with a search for lower states in our DFT code, 5 runs (288 to 290 atoms): 67 to 87 s each on one H200.", "HSE06 relaxation of a reaction's end in our DFT code, 3 runs (288 to 290 atoms): 33 to 46 s each on one H200.", "HSE06 elastic band in our DFT code (290 atoms): 465 s on one H200.", "HISS single point with a search for lower states in our DFT code, 4 runs (288 to 290 atoms): 80 to 90 s each on one H200.", "HISS single point with a search for lower states in our DFT code (289 atoms): 105 s on one H100.", "RPBE single point with a search for lower states in our DFT code, 5 runs (288 to 290 atoms): 91 to 360 s each on 32 vCPUs (AMD EPYC, Intel Xeon).", "r²SCAN+rVV10 single point with a search for lower states in our DFT code, 5 runs (288 to 290 atoms): 119 to 663 s each on 32 vCPUs (AMD EPYC, Intel Xeon).", "LC-ωPBE single point with a search for lower states in our DFT code, 5 runs (288 to 290 atoms): 142 to 158 s each on one H200.", "r²SCAN displacements of hydrogen in our DFT code, 3 runs (290 atoms): 555 to 867 s each on 32 vCPUs (AMD EPYC, Intel Xeon)."]}